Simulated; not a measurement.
{"formula": "RuO(SO4)", "space_group": "C2/c", "property": "electronic permittivity and Born charges", "method": {"name": "HSE06 perturbation theory, with the ions held, on the structure from r²SCAN, in its magnetic order", "program": "dft", "known_error": "In our tests of HSE06 on 15 magnetic insulators, beside four in which it gave no value or didn't finish, the electronic permittivity was typically 6% from the measured one, and no crystal's mean error was much over 10%, except in two compounds of Eu, whose values were 20 and 51% too high, but no tested crystal had a moment on a 4d or 5d metal."}, "notes": ["The indices and the reflectance, at normal incidence, hold well below the gap and above the vibrations, and the polarisability is by Clausius and Mossotti's relation. A single permittivity is a mean over directions, and the single index and the reflectance follow from the mean electronic permittivity. The principal indices are listed lowest first, and the birefringence is their spread.", "Tensors have x along a and y in the plane of a and b, and a Born tensor is that of the atom at its site's listed position, with a row for each direction of the field. An element's sites are numbered in the structure's order.", "The structure's stability wasn't tested in HSE06.", "The remaining notes are on the crystal's structure and ground state.", "r²SCAN can choose the wrong magnetic order, or give one to a crystal that really has none."], "caution": "Some of these results are doubtful; see the notes after them.", "structure": {"cell": {"a": 7.299, "b": 7.083, "c": 7.156, "beta": 119.5}, "sites": [["Ru", "4a", 0, 0, 0], ["S", "4e", 0, 0.3949, 0.25], ["O", "4e", 0, 0.9433, 0.25], ["O", "8f", 0.0139, 0.2803, 0.4292], ["O", "8f", 0.1807, 0.4734, 0.8326]], "relaxed_in": "r²SCAN", "starting_structure": "a calculated one from the Alexandria database"}, "values": {"electronic_permittivity": 9.14, "refractive_index": 3.02, "principal_refractive_indices": [1.869, 2.001, 4.465], "birefringence": 2.596, "reflectance_below_the_gap": 0.253, "electronic_polarisability_Å3_per_formula_unit": 14.0, "electronic_permittivity_tensor": [[7.89, 0, -6.84], [0, 3.49, 0], [-6.84, 0, 16.1]], "born_charges_e": [{"site": "Ru", "mean": 8.53, "tensor": [[7.47, 1.04, -5.99], [-0.84, 3.35, -0.03], [-5.88, -2.3, 14.77]]}, {"site": "S", "mean": 4.7, "tensor": [[4.97, 0, 0.29], [0, 4.71, 0], [0.59, 0, 4.43]]}, {"site": "O1", "mean": -5.55, "tensor": [[-4.16, 0, 6.27], [0, -0.71, 0], [6.16, 0, -11.8]]}, {"site": "O2", "mean": -1.82, "tensor": [[-1.14, -0.49, 0.66], [-0.57, -2.33, 1.13], [0.54, 0.77, -1.98]]}, {"site": "O3", "mean": -2.02, "tensor": [[-3.0, 1.02, -0.95], [0.77, -1.34, 0.36], [-0.98, 0.62, -1.72]]}]}, "ground_state": {"method": "r²SCAN", "program": "dft", "energy_above_hull_meV_per_atom": 9, "magnetic_order": "antiferromagnetic"}, "notes_on_the_results": {"notes": ["Those differ slightly, which adds to the error of any difference between the runs, and can by itself fail a check.", "The field's k-mesh was a little too coarse. So HSE06's response is corrected by half of the change that PBEsol+U shows from that mesh to a converged one, since HSE06's electronic permittivity changed by about that share in our tests. Uncorrected, the mean electronic permittivity is 9.13.", "Where the gap without exact exchange is narrow or closed, as it is here, HSE06's electronic permittivity can be far off.", "The remaining notes are on the crystal's structure and ground state.", "The crystal lies 9 meV per atom above another structure of this formula, one from our own calculations in space group C2/c too but with its atoms arranged differently.", "Without a U, the gap in r²SCAN of a compound with moments on an open d shell can be several times too narrow.", "The ground state leaves out spin–orbit coupling, which is strong on Ru, and can change or remove the moments, and with them the order and any gap."]}, "run_times": {"this_property": ["HSE06 single point (28 atoms, 3×3×3 k-mesh, spin-polarised): 38 s on 16 vCPUs (Intel Xeon).", "HSE06 DFPT permittivity and Born charges with their ground state (28 atoms, 3×3×3 k-mesh, spin-polarised): 28 min on 32 vCPUs (AMD EPYC).", "PBEsol+U single point, 2 runs (28 atoms, 32 k-points, spin-polarised): 18 to 20 s each on 4 vCPUs (AMD EPYC).", "PBEsol+U single point (28 atoms, 120 k-points, spin-polarised): 13 s on 16 vCPUs (Intel Xeon).", "PBEsol+U search for the lowest filling of the orbitals (28 atoms, 8 k-points, spin-polarised, light settings): 27 s on 4 vCPUs (AMD EPYC).", "PBEsol+U single point with band energies, 2 runs (28 atoms, 120 k-points, spin-polarised): 10 s (bands at 21 k-points) and 15 s (bands at 86 k-points) on 16 vCPUs (AMD EPYC).", "PBEsol+U DFPT permittivity and Born charges with their ground state (28 atoms, 3×3×3 k-mesh, spin-polarised): 2.5 min on 16 vCPUs (Intel Xeon).", "PBEsol+U DFPT permittivity and Born charges with their ground state (28 atoms, 72 k-points, 7×7×7 k-mesh for the density and further k-points of its own for the field's response, spin-polarised): 3.8 min on 32 vCPUs (Intel Xeon).", "Together these used 18 vCPU-hours."]}}